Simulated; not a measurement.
{"formula": "SnGeTe2", "space_group": "R3m", "property": "lattice thermal conductivity", "of": {"temperature_K": 300}, "method": {"name": "the phonons' Boltzmann equation with three-phonon, four-phonon and isotope scattering, and wave-like tunnelling between branches, on forces from r²SCAN+rVV10", "program": "The DFT code, phono3py 4.13 and FourPhonon 1.3, with our own scripts for the force constants", "known_error": "In our test of r²SCAN+rVV10 near 300 K on 14 crystals of layers or chains, and none of molecules, it was typically a factor of 1.4 from the measured value, and mostly too high."}, "notes": ["Sn and Ge are ordered here on sites with like surroundings, over which a real sample may mix them at random. The conductivity is the ordered model's. Scattering by disorder is left out, so the disordered alloy's may be several times lower, above all where it mixes unlike masses.", "The conductivity is a mean over directions, for the perfect lattice as it is at 0 K, whether or not that survives to this temperature.", "The force constants were fitted to the forces in 150 randomly displaced supercells, without the long-range forces of Born charges, for which the crystal's gap in r²SCAN+rVV10 is too narrow.", "Across weak bonds the value is the least sure: in three layered crystals, other random supercells moved it by 11 to 24%, and the ratio of the best direction to the worst by up to 37%.", "The strongest bonds set the cubic forces' share, which says little of a loosely held atom.", "The carriers' medians are weighted by the heat that each mode carries, and that of the free path needn't be the product of the other two. These medians follow whichever modes still carry the heat, so more scattering can raise them.", "The carriers' speed along a direction is only its part that way, and the figures that name no direction are of the mean.", "Branches are counted from the lowest at each wavevector.", "The phonons' mesh has 3,969 wavevectors, and a listed mode's share of the heat is that of all its equivalent wavevectors together. The modes nearest Γ also stand for the longer waves that the mesh misses, so their shares, and those of the lowest frequencies, depend on the mesh. The four-phonon rates are sampled at random, so the lifetime and share of a mode that is scattered mostly that way can be far off.", "Tunnelling between branches is in the conductivity, and is left out of the shares of the heat and of the medians. Tunnelling isn't calculated again for any figure in grains, with one isotope or without four-phonon scattering.", "The grains' walls are taken to scatter every phonon.", "Wavevectors q are in the reciprocal axes of the conventional cell.", "The values leave out spin–orbit coupling.", "The remaining notes are on the crystal's structure and ground state.", "With spin–orbit coupling a gap in r²SCAN+rVV10 is usually too narrow, so it needn't be nearer the real one than the gap without."], "caution": "The crystal's structure or ground state is in some doubt; see the notes after the results.", "structure": {"cell": {"a": 4.184, "c": 24.708}, "sites": [["Sn", "3a", 0, 0, 0], ["Ge", "3a", 0, 0, 0.1752], ["Te", "3a", 0, 0, 0.5974], ["Te", "3a", 0, 0, 0.7841]], "relaxed_in": "r²SCAN+rVV10", "starting_structure": "a calculated one from the Alexandria database"}, "values": {"conductivity_W_per_m_K": 2.3, "conductivity_by_axis_W_per_m_K": {"a": 3.0, "b": 3.0, "c": 0.82}, "isotopically_pure_conductivity_W_per_m_K": 2.3, "conductivity_in_100_nm_grains_W_per_m_K": 1.7, "lattice_thermal_diffusivity_mm2_per_s": 1.7, "isochoric_heat_capacity_MJ_per_m3_K": 1.3, "heat_carriers": {"median_free_path_nm": 18, "median_speed_km_per_s": 1.2, "median_lifetime_ps": 15, "percent_of_heat_capacity_that_carries_half_the_heat": 4.2}, "heat_carriers_along_the_best_direction": {"median_speed_km_per_s": 0.97, "median_lifetime_ps": 15, "percent_of_heat_capacity_that_carries_half_the_heat": 2.7}, "heat_carriers_along_the_worst_direction": {"median_speed_km_per_s": 0.66, "median_lifetime_ps": 14, "percent_of_heat_capacity_that_carries_half_the_heat": 1.5}, "frequency_below_which_heat_is_carried_cm-1": {"50%": 40, "90%": 68}, "percent_of_heat_by_frequency_cm-1": {"0 to 20": 17, "20 to 40": 33, "40 to 60": 34, "60 to 80": 10, "80 to 100": 0, "100 to 120": 0, "120 to 140": 1, "over 140": 5}, "percent_of_heat_by_branch": {"1": 16, "2": 33, "3": 28, "4": 6, "5": 6, "6": 4, "7 to 12": 6}, "modes_that_carry_the_most_heat": [{"branch": 3, "at": "q = (1/21, 0, 0)", "equivalent_wavevectors": 6, "frequency_cm-1": 14, "speed_km_per_s": 3.2, "lifetime_ps": 92, "percent_of_heat": 4.0}, {"branch": 2, "at": "q = (1/21, 0, 0)", "equivalent_wavevectors": 6, "frequency_cm-1": 8, "speed_km_per_s": 1.8, "lifetime_ps": 150, "percent_of_heat": 2.1}, {"branch": 3, "at": "q = (1/21, 1/21, 0)", "equivalent_wavevectors": 6, "frequency_cm-1": 24, "speed_km_per_s": 3.0, "lifetime_ps": 47, "percent_of_heat": 1.4}, {"branch": 3, "at": "q = (1/21, 1/21, 1/3)", "equivalent_wavevectors": 12, "frequency_cm-1": 26, "speed_km_per_s": 2.8, "lifetime_ps": 26, "percent_of_heat": 1.3}, {"branch": 3, "at": "q = (2/21, 0, 0)", "equivalent_wavevectors": 6, "frequency_cm-1": 28, "speed_km_per_s": 3.0, "lifetime_ps": 44, "percent_of_heat": 1.2}, {"branch": 3, "at": "q = (1/21, 0, 1/3)", "equivalent_wavevectors": 6, "frequency_cm-1": 17, "speed_km_per_s": 2.7, "lifetime_ps": 36, "percent_of_heat": 1.1}, {"branch": 3, "at": "q = (2/21, 1/21, 0)", "equivalent_wavevectors": 12, "frequency_cm-1": 35, "speed_km_per_s": 2.6, "lifetime_ps": 27, "percent_of_heat": 1.0}, {"branch": 3, "at": "q = (2/21, 0, 1/3)", "equivalent_wavevectors": 6, "frequency_cm-1": 29, "speed_km_per_s": 2.9, "lifetime_ps": 35, "percent_of_heat": 0.9}], "heat_capacity_weighted_anharmonic_linewidth_percent_of_frequency": 1.4, "cubic_forces_at_classical_thermal_displacements_percent_of_harmonic": 22, "four_phonon_percent_of_heat_carrying_phonons_scattering": 15, "tunnelling_percent_of_conductivity": 2}, "ground_state": {"method": "r²SCAN+rVV10", "program": "dft", "energy_above_hull_meV_per_atom": 63, "magnetic_order": "none"}, "notes_on_the_results": {"notes": ["The conductivity would be 24% higher without four-phonon scattering, and 9% lower in the relaxation-time approximation.", "Our own correction for the longest sound waves, which phono3py's mesh samples poorly, gives 5% of the conductivity.", "A separate calculation of its harmonic spectrum, by frozen waves, found no imaginary mode at its own wavevectors.", "The remaining notes are on the crystal's structure and ground state.", "Another structure of this formula, one from Alexandria in space group R-3m, lies 27 meV per atom below the crystal.", "In r²SCAN+rVV10, a gap as narrow as this crystal's is often half the real one, or less."]}, "run_times": {"this_property": ["Drawing of randomly displaced supercells: 1 s on 4 vCPUs (AMD EPYC).", "r²SCAN+rVV10 single point, 154 runs: from 6 s (16 atoms, 3×3×3 k-mesh) to 47 s (32 atoms, 60 k-points) on 16 vCPUs, summing to 45 min.", "phono3py and FourPhonon, phonon Boltzmann transport with three-phonon scattering and randomly sampled four-phonon processes, after a fit of force constants to given forces (4 atoms, 3,969 three-phonon q-points): 4.7 min on 16 vCPUs (AMD EPYC).", "Together these used 13 vCPU-hours."]}}